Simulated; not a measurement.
{"material": "amorphous SiO₂/largely crystalline HfO₂ with an oxide layer of 75% Sc and 25% Al", "family": "dipole layers between amorphous silica and largely crystalline hafnia", "design": {"dopant": "Sc", "codopant": "Al", "share": 25}, "added_cations_1e14_per_cm2": {"Al": 1.81, "Sc": 5.44}, "method": "Learned potentials made this structure. NEP89 quenched the two films, and PET-MAD relaxed them, and then, with every mass set to 25 u, melted the middle of the stack at 5000 K, held it at 3200 K for 4.5 ps, cooled it to 1400 K in 9 ps and then to 100 K, and relaxed it. r²SCAN at 500 eV (PAW, Γ point, dipole correction) then relaxed it for up to 12 steps, towards 0.12 eV/Å. Atoms tagged 0 stayed where the potentials put them, and those tagged 2 moved as one body. The undoped stacks' and crystalline oxides' values were calculated beforehand in the DFT code, with the same PAW files. A threshold shift is the vacuum step of a blank, which is the same stack with a layer of HfO₂, less this stack's.", "check_against_measurements": "This method missed its check: for six elements, differences between mean shifts were 0.32 V off, where 0.25 was allowed and predicting no change gives 0.44. That supports a large change's direction, and not its size. The other quantities are unchecked. Measured with Al alone, in other stacks: +40 mV for each 10¹⁴/cm² (Suarez-Segovia et al., IEEE Electron Device Letters), and +0.12 V for 0.56 nm of its oxide (Zheng et al., IEEE Transactions on Electron Devices, 2022). Measured with Sc alone, in other stacks: −0.05 V for a whole film of its oxide, with fixed charge taken out (Adachi et al., ECS Transactions 11(4), 157, 2007).", "limits": "There is no silicon channel, gate metal or fixed charge, and the layer was put at the interface by hand. The potentials have no explicit long-range electrostatics. PET-MAD's energies favour large dipoles more than r²SCAN's do, so it probably exaggerates differences between layers. The slab's free faces can set its gap. The melt's height is fixed by an assumed volume for each oxide, which the added thickness mostly repeats.", "note": "This is one small glass. Its step scatters from glass to glass by 0.6 to 1.2 V, depending on the layer, so only the mean of many is a prediction. A state's shares are as the DFT code divides it among the atoms, and another division would give other shares.", "zero_of_the_shifts": "The blank only adds HfO₂ to HfO₂, which should shift nothing, yet its vacuum step lies 0.26 ± 0.05 V from that of the stack with no layer, for an unknown cause. So the zero of these shifts is unsure by about that much, and those from the blank were mostly more negative than the measured ones. This layer's mean shift is negative from the blank and positive from the stack with no layer, so the calculation doesn't show which way it moves a threshold.", "threshold_shift_of_all_cells_V": {"mean": -0.063, "standard_error": 0.067, "cells": 127, "mean_from_the_stack_with_no_layer": 0.198}, "r2SCAN": {"vacuum_step_hafnia_less_silica_eV": -1.856, "slab_gap_eV": 3.941, "highest_filled_state_shares": {"O": 0.96, "Si": 0.03, "Hf": 0.0, "Al": 0.0, "Sc": 0.01}, "lowest_empty_state_shares": {"O": 0.37, "Si": 0.0, "Hf": 0.48, "Al": 0.0, "Sc": 0.15}, "threshold_shift_V": 0.312, "largest_force_left_eV_per_angstrom": 0.103, "dopants": {"Al": {"effective_coordination_number": 4.81, "oxygen_bond_angstrom": 1.808, "share_of_its_oxygens_on_Si": 0.33, "share_of_its_oxygens_on_Hf": 0.56}, "Sc": {"effective_coordination_number": 4.59, "oxygen_bond_angstrom": 2.064, "share_of_its_oxygens_on_Si": 0.4, "share_of_its_oxygens_on_Hf": 0.6}}, "Si_O_Si_bridges": 43, "oxygens_on_one_Si": 10, "O_O_bonds": 0}, "structure_from_the_learned_potentials": {"cell_angstrom": [10.5, 10.5, 29.0], "elements": "O Si Si Si O O O Si O O O O O O O Si O O Si Si O O Si O O Si O O Si O Si O Si O Si O O O Si O O O O O Si Si O O O Si O O O O Si O O Si O O O O O Si O Si O Si Si Si O O O O O Hf O Hf O O Hf Hf Hf Hf Hf O O O Hf O O O O Hf O Hf O O O O O O O O O O O O O Hf O Hf Hf O Hf Hf O O O O Hf Hf O O O Hf O O Hf O Hf Hf Hf O O O Hf O O O O Hf O O O O O Al Sc O O Sc O O O Sc Al O O O Sc O Sc Sc", "tags": "11101010011010101100010010001110100001111110111101101010100001010011101011112111111121212122222122121222122212212221111121112221112222112212212111111111111111111111", "positions_angstrom": [[0.007, 8.44, 10.861], [7.002, 1.782, 13.649], [3.456, 7.382, 10.499], [6.634, 8.382, 7.636], [3.791, 4.295, 13.306], [3.826, 2.789, 8.951], [7.212, 2.05, 15.312], [9.465, 2.589, 8.404], [0.504, 2.255, 7.94], [6.553, 6.778, 10.67], [2.191, 7.704, 9.521], [0.215, 10.23, 7.898], [7.153, 0.186, 13.631], [9.564, 5.928, 6.217], [6.955, 9.185, 11.597], [0.152, 10.073, 6.262], [9.169, 2.18, 9.956], [7.884, 2.423, 12.456], [8.408, 1.641, 5.967], [4.251, 2.934, 7.411], [5.741, 6.997, 7.638], [3.284, 8.672, 14.366], [5.97, 5.375, 7.559], [7.142, 5.053, 6.495], [4.169, 5.951, 10.126], [5.689, 0.572, 6.229], [8.088, 7.968, 7.093], [10.138, 7.206, 8.527], [9.25, 2.55, 11.559], [10.096, 1.163, 15.369], [5.713, 5.404, 10.35], [8.391, 1.663, 7.602], [2.781, 2.54, 10.221], [6.766, 9.087, 9.078], [2.854, 0.858, 6.275], [1.548, 0.157, 5.603], [4.211, 0.313, 5.559], [1.738, 1.273, 10.008], [0.61, 7.361, 9.808], [2.162, 0.261, 15.344], [5.67, 4.249, 11.473], [5.498, 2.291, 13.368], [1.789, 3.755, 10.663], [4.683, 4.481, 7.112], [2.454, 7.538, 13.561], [7.619, 9.268, 13.05], [7.118, 8.041, 13.978], [10.345, 1.705, 12.323], [3.076, 2.492, 6.35], [3.379, 9.702, 15.61], [0.607, 5.98, 10.582], [6.43, 4.784, 8.995], [9.047, 4.272, 14.711], [9.149, 4.119, 8.007], [0.207, 8.86, 12.41], [2.651, 0.53, 7.885], [2.943, 7.379, 12.037], [9.586, 7.378, 6.994], [9.504, 0.503, 5.569], [8.792, 3.213, 5.568], [6.974, 1.133, 5.378], [3.764, 2.33, 11.488], [6.045, 9.573, 6.723], [6.224, 8.372, 10.445], [5.433, 1.809, 7.266], [8.686, 4.574, 6.514], [9.661, 4.119, 11.486], [4.682, 3.32, 12.406], [0.689, 4.653, 11.454], [1.196, 0.878, 8.519], [8.364, 2.832, 19.871], [10.424, 8.464, 6.096], [4.448, 10.41, 19.395], [1.752, 10.294, 19.229], [6.051, 3.35, 17.491], [10.433, 3.179, 15.628], [10.229, 1.295, 21.806], [3.251, 1.582, 19.512], [6.873, 8.325, 18.06], [8.764, 7.68, 19.976], [3.121, 8.745, 19.131], [10.197, 3.098, 19.034], [8.535, 0.837, 16.728], [5.652, 6.699, 18.433], [6.729, 5.074, 23.195], [3.428, 4.14, 15.856], [4.98, 9.026, 23.559], [5.011, 2.453, 19.997], [4.98, 7.658, 22.089], [2.899, 3.903, 18.78], [3.225, 3.823, 21.609], [6.729, 6.542, 21.8], [10.232, 3.823, 21.612], [10.228, 5.072, 23.198], [3.227, 1.294, 21.804], [7.276, 7.922, 15.939], [4.976, 3.776, 23.56], [1.482, 9.022, 23.561], [10.303, 8.241, 18.002], [10.228, 6.542, 21.805], [6.362, 4.8, 14.735], [1.481, 3.776, 23.572], [1.478, 0.965, 23.621], [8.479, 0.969, 23.62], [1.8, 7.42, 20.004], [8.475, 6.22, 23.618], [6.736, 3.821, 21.612], [4.98, 0.967, 23.613], [3.427, 1.672, 17.488], [4.98, 2.408, 22.088], [6.736, 9.071, 21.606], [10.028, 9.476, 19.521], [1.478, 7.657, 22.086], [1.478, 6.219, 23.619], [8.48, 7.659, 22.087], [6.548, 3.734, 19.401], [1.534, 2.81, 14.423], [9.024, 2.989, 17.21], [1.003, 5.0, 13.007], [1.36, 2.294, 20.009], [10.229, 10.319, 23.192], [9.259, 6.596, 18.381], [10.388, 5.032, 18.838], [5.074, 5.244, 19.808], [3.231, 6.543, 21.804], [6.731, 10.322, 23.191], [10.231, 9.072, 21.605], [6.742, 0.647, 17.825], [6.485, 9.759, 19.446], [8.324, 9.553, 16.054], [1.478, 2.41, 22.095], [8.481, 2.412, 22.093], [3.228, 10.319, 23.191], [8.484, 3.777, 23.57], [7.37, 5.481, 18.491], [8.304, 10.32, 19.857], [3.228, 5.071, 23.196], [6.733, 1.293, 21.801], [4.843, 10.339, 15.728], [4.981, 6.219, 23.622], [8.482, 9.026, 23.562], [3.071, 5.537, 19.79], [3.228, 9.071, 21.604], [5.062, 8.035, 19.912], [4.604, 8.522, 10.401], [2.881, 9.198, 17.12], [3.578, 6.751, 18.307], [2.25, 4.472, 14.289], [4.655, 5.499, 15.074], [2.809, 6.257, 14.445], [10.029, 0.583, 18.095], [7.465, 4.188, 16.103], [0.856, 5.03, 15.625], [5.567, 6.812, 16.415], [1.073, 2.655, 17.313], [10.114, 5.923, 14.503], [2.722, 3.316, 17.162], [0.756, 7.64, 13.485], [9.242, 9.213, 12.991], [1.358, 9.913, 12.626], [1.372, 0.443, 17.186], [8.685, 6.534, 16.261], [5.422, 1.511, 16.641], [0.965, 0.995, 13.733]]}, "structure_after_r2SCAN": {"cell_angstrom": [10.5, 10.5, 29.0], "elements": "O Si Si Si O O O Si O O O O O O O Si O O Si Si O O Si O O Si O O Si O Si O Si O Si O O O Si O O O O O Si Si O O O Si O O O O Si O O Si O O O O O Si O Si O Si Si Si O O O O O Hf O Hf O O Hf Hf Hf Hf Hf O O O Hf O O O O Hf O Hf O O O O O O O O O O O O O Hf O Hf Hf O Hf Hf O O O O Hf Hf O O O Hf O O Hf O Hf Hf Hf O O O Hf O O O O Hf O O O O O Al Sc O O Sc O O O Sc Al O O O Sc O Sc Sc", "tags": "11101010011010101100010010001110100001111110111101101010100001010011101011112111111121212122222122121222122212212221111121112221112222112212212111111111111111111111", "positions_angstrom": [[0.138, 8.421, 10.83], [7.112, 1.818, 13.588], [3.505, 7.383, 10.428], [6.634, 8.382, 7.636], [3.941, 4.366, 13.206], [3.826, 2.789, 8.951], [7.427, 2.104, 15.22], [9.465, 2.589, 8.404], [0.504, 2.255, 7.94], [6.585, 6.78, 10.693], [2.261, 7.689, 9.418], [0.215, 10.23, 7.898], [7.314, 0.231, 13.557], [9.564, 5.928, 6.217], [7.025, 9.208, 11.56], [0.152, 10.073, 6.262], [9.211, 2.2, 9.959], [7.95, 2.498, 12.4], [8.408, 1.641, 5.967], [4.251, 2.934, 7.411], [5.741, 6.997, 7.638], [3.511, 8.767, 14.213], [5.97, 5.375, 7.559], [7.142, 5.053, 6.495], [4.214, 5.941, 10.113], [5.689, 0.572, 6.229], [8.088, 7.968, 7.093], [10.138, 7.206, 8.527], [9.336, 2.587, 11.548], [10.394, 1.206, 15.305], [5.755, 5.405, 10.351], [8.391, 1.663, 7.602], [2.824, 2.506, 10.226], [6.766, 9.087, 9.078], [2.854, 0.858, 6.275], [1.548, 0.157, 5.603], [4.211, 0.313, 5.559], [1.754, 1.263, 10.009], [0.686, 7.352, 9.745], [2.455, 0.385, 15.193], [5.766, 4.202, 11.418], [5.58, 2.278, 13.355], [1.872, 3.736, 10.683], [4.683, 4.481, 7.112], [2.611, 7.627, 13.493], [7.752, 9.311, 12.973], [7.272, 8.083, 13.91], [10.403, 1.716, 12.324], [3.076, 2.492, 6.35], [3.644, 9.797, 15.456], [0.706, 5.955, 10.482], [6.43, 4.784, 8.995], [9.274, 4.35, 14.597], [9.149, 4.119, 8.007], [0.345, 8.91, 12.352], [2.651, 0.53, 7.885], [2.969, 7.396, 11.95], [9.586, 7.378, 6.994], [9.504, 0.503, 5.569], [8.792, 3.213, 5.568], [6.974, 1.133, 5.378], [3.823, 2.292, 11.49], [6.045, 9.573, 6.723], [6.261, 8.374, 10.445], [5.433, 1.809, 7.266], [8.686, 4.574, 6.514], [9.78, 4.142, 11.502], [4.778, 3.299, 12.361], [0.797, 4.686, 11.425], [1.196, 0.878, 8.519], [8.656, 2.899, 19.731], [10.424, 8.464, 6.096], [4.706, 10.485, 19.219], [2.006, 10.346, 19.064], [6.307, 3.44, 17.357], [10.667, 3.257, 15.494], [10.531, 1.388, 21.649], [3.548, 1.672, 19.361], [7.13, 8.408, 17.918], [9.074, 7.735, 19.821], [3.402, 8.825, 18.954], [10.486, 3.139, 18.88], [8.795, 0.924, 16.629], [5.95, 6.761, 18.304], [7.031, 5.167, 23.038], [3.653, 4.247, 15.734], [5.282, 9.119, 23.402], [5.313, 2.527, 19.845], [5.282, 7.751, 21.932], [3.194, 3.983, 18.644], [3.526, 3.916, 21.452], [7.03, 6.634, 21.643], [10.534, 3.916, 21.455], [10.53, 5.165, 23.041], [3.528, 1.387, 21.647], [7.556, 8.006, 15.845], [5.278, 3.869, 23.403], [1.783, 9.115, 23.404], [10.596, 8.316, 17.834], [10.53, 6.635, 21.648], [6.549, 4.747, 14.561], [1.782, 3.868, 23.415], [1.78, 1.058, 23.464], [8.78, 1.062, 23.463], [2.092, 7.498, 19.852], [8.777, 6.313, 23.462], [7.038, 3.914, 21.455], [5.282, 1.06, 23.456], [3.693, 1.765, 17.339], [5.281, 2.501, 21.931], [7.038, 9.164, 21.449], [10.332, 9.546, 19.356], [1.78, 7.75, 21.929], [1.779, 6.312, 23.462], [8.781, 7.752, 21.93], [6.852, 3.813, 19.25], [1.746, 2.911, 14.267], [9.264, 3.069, 17.072], [1.164, 5.114, 12.943], [1.656, 2.368, 19.858], [10.53, 10.412, 23.035], [9.581, 6.652, 18.238], [10.69, 5.081, 18.683], [5.368, 5.314, 19.666], [3.532, 6.636, 21.647], [7.033, 10.415, 23.034], [10.533, 9.164, 21.448], [6.996, 0.74, 17.711], [6.758, 9.844, 19.296], [8.585, 9.643, 15.942], [1.78, 2.503, 21.938], [8.782, 2.505, 21.936], [3.53, 10.412, 23.034], [8.786, 3.87, 23.413], [7.686, 5.553, 18.364], [8.589, 10.363, 19.68], [3.529, 5.164, 23.039], [7.034, 1.386, 21.644], [5.118, 10.404, 15.601], [5.282, 6.312, 23.465], [8.784, 9.118, 23.405], [3.364, 5.625, 19.636], [3.53, 9.164, 21.447], [5.35, 8.119, 19.771], [4.647, 8.527, 10.388], [3.138, 9.283, 16.952], [3.883, 6.834, 18.155], [2.441, 4.584, 14.205], [4.896, 5.569, 14.905], [3.009, 6.36, 14.378], [10.303, 0.711, 17.997], [7.694, 4.286, 15.964], [1.073, 5.098, 15.549], [5.905, 6.784, 16.29], [1.341, 2.736, 17.168], [10.323, 6.015, 14.431], [2.978, 3.408, 17.033], [0.912, 7.747, 13.486], [9.369, 9.25, 12.899], [1.501, 9.964, 12.525], [1.624, 0.54, 17.02], [8.966, 6.616, 16.133], [5.674, 1.597, 16.513], [1.201, 1.078, 13.612]]}, "run_times": ["melt and quench of 2 cells with the learned potential PET-MAD, 64 runs (164 atoms): 2,057 to 5,938 s each on 4 vCPUs (AMD EPYC, Intel Xeon).", "r²SCAN relaxation, 128 runs (164 atoms): 103 to 852 s each on 16 vCPUs (AMD EPYC, Intel Xeon).", "HSE06 single point, 4 runs (164 atoms): 403 to 654 s each on 16 vCPUs (AMD EPYC)."]}